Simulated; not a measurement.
{"formula": "HfPdSn", "space_group": "F-43m", "property": "elastic stiffness", "method": {"name": "r²SCAN, from the stresses under strains of about 1% with the atoms relaxed, at 0 K", "program": "dft", "known_error": "In our tests of r²SCAN on semiconductors and insulators without moments, the bulk modulus was typically 6% from the measured one (167 crystals), and the shear modulus 4%, mostly too high (57)."}, "notes": ["The constants are the independent ones, in Voigt's notation.", "The first three moduli are a polycrystal's, as Hill's means of Reuss's and Voigt's bounds, and they give the sound speeds and the Debye temperature. The hydrostatic bulk modulus is a single crystal's, in the limit of zero pressure. The minimum conductivity is Cahill's estimate of what vibrations alone would carry in the same solid fully disordered, at high temperature, and isn't the crystal's.", "An elastically stable crystal can still have unstable vibrations.", "The values leave out spin–orbit coupling.", "The remaining notes are on the crystal's structure and ground state.", "In an intermetallic compound, boride, carbide or silicide of a transition metal, the gap in r²SCAN can be too wide as well as too narrow."], "structure": {"cell": {"a": 6.323}, "sites": [["Hf", "4a", 0, 0, 0], ["Pd", "4c", 0.25, 0.25, 0.25], ["Sn", "4b", 0.5, 0.5, 0.5]], "relaxed_in": "r²SCAN", "starting_structure": "a measured one from the Crystallography Open Database"}, "values": {"bulk_modulus_GPa": 135, "shear_modulus_GPa": 64.6, "young_modulus_GPa": 167, "poisson_ratio": 0.29, "elastically_stable": true, "elastic_constants_GPa": {"C11": 205, "C12": 101, "C44": 74.9}, "density_g_per_cm3": 10.6, "hydrostatic_bulk_modulus_GPa": 135, "bulk_modulus_bounds_GPa": [135, 135], "shear_modulus_bounds_GPa": [63.6, 65.7], "universal_anisotropy_index": 0.17, "bulk_over_shear_modulus": 2.09, "young_moduli_along_x_y_z_GPa": [138, 138, 138], "linear_compressibilities_along_x_y_z_per_TPa": [2.46, 2.46, 2.46], "longitudinal_sound_speed_km_per_s": 4.57, "transverse_sound_speed_km_per_s": 2.47, "mean_sound_speed_km_per_s": 2.76, "debye_temperature_K": 297, "minimum_lattice_thermal_conductivity_W_per_m_K": 0.69}, "ground_state": {"method": "r²SCAN", "program": "dft", "energy_above_hull_meV_per_atom": 0, "magnetic_order": "none"}, "run_times": {"this_property": ["r²SCAN relaxation in a fixed cell for the elastic constants, 2 runs (3 atoms, 17×17×17 k-mesh): 63 s (4 steps) and 1.8 min (5 steps) on 16 vCPUs (AMD EPYC)."]}}